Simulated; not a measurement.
{"formula": "Fe3CoNi6", "space_group": "P2_1/m", "property": "plasma frequency and Fermi velocity", "method": {"name": "r²SCAN", "program": "The DFT code and BoltzTraP2 26.3.1", "known_error": "In our tests on 28 metals, its plasma frequencies missed the measured ones by 13% in the median and were mostly too high, most of all in the magnets Fe and FeSn, at 1.7 and 2.6 times the measured."}, "notes": ["The sums over the Fermi surface are at 300 K, without spin–orbit coupling. The plasma frequency is Drude's, unscreened. All electrons are taken to have one mean free path λ, which isn't calculated. Correlations that make electrons heavier are left out.", "These are the figures of the magnetic order that is given, and can change much with that order.", "The remaining notes are on the crystal's structure and ground state.", "r²SCAN puts the magnetic metals Cr, Fe and Co too low in energy beside many of their compounds, so one that has been made can seem unstable, most of all where that element is among its competing phases.", "r²SCAN can give a metal moments that are too large, or that the real one lacks, and can choose the wrong order."], "caution": "Some of these results are doubtful; see the notes after them.", "structure": {"cell": {"a": 6.633, "b": 4.041, "c": 8.632, "beta": 109.07}, "sites": [["Fe", "2e", 0.0881, 0.25, 0.2348], ["Fe", "2e", 0.2971, 0.25, 0.0291], ["Fe", "2e", 0.694, 0.25, 0.6284], ["Co", "2e", 0.9021, 0.25, 0.4366], ["Ni", "2e", 0.1044, 0.25, 0.733], ["Ni", "2e", 0.2996, 0.25, 0.5365], ["Ni", "2e", 0.4983, 0.25, 0.3293], ["Ni", "2e", 0.4999, 0.25, 0.8318], ["Ni", "2e", 0.6947, 0.25, 0.1356], ["Ni", "2e", 0.8965, 0.25, 0.9325]], "relaxed_in": "r²SCAN", "starting_structure": "a calculated one from the Alexandria database"}, "values": {"plasma_frequency_eV": 5.53, "rms_fermi_velocity_1e5_m_per_s": 4.54, "resistivity_times_mean_free_path_1e-16_ohm_m2": 12.1, "lowest_plasma_frequency_eV": 5.44, "highest_plasma_frequency_eV": 5.64, "resistivity_times_mean_free_path_along_best_axis_1e-16_ohm_m2": 10.7, "resistivity_times_mean_free_path_along_worst_axis_1e-16_ohm_m2": 13.0, "spin_polarisation_of_current_percent": 91}, "ground_state": {"method": "r²SCAN", "program": "dft", "energy_above_hull_meV_per_atom": 72, "magnetic_order": "ferromagnetic"}, "notes_on_the_results": {"notes": ["The plasma frequency is 5.64 eV along [10−1], 5.51 at 16° from [101] and 5.44 along b, with a root mean square of 5.53.", "The resistivity times λ is 10.7 × 10⁻¹⁶ Ω m² along b, 12.9 at 4° from the normal to the bc plane and 13.0 at 4° from c, with a harmonic mean of 12.1.", "The mean plasma frequency is 5.41 eV for the majority spin and 1.16 eV for the minority spin, which add in squares. In these sums the two spins have 0.13 and 0.49 states per eV and atom, with root-mean-square velocities of 9.53 and 1.07 × 10⁵ m/s. With one relaxation time, the current's spin polarisation is 91%, in favour of the majority spin.", "These figures aren't quite converged: between the two densest k-meshes that were used, the lowest, the middle and the highest plasma frequency differ by 0.23, 0.22 and 0.15 eV, and their root mean square by 4%.", "A check of the slopes at some points suggests that the interpolation makes the plasma frequency about 4% too low."]}, "run_times": {"this_property": ["r²SCAN single point with band energies, 135 runs (20 atoms, 384 k-points, spin-polarised): from 86 s (bands at 194 k-points) to 5.1 min (bands at 160 k-points) on 16 vCPUs (Intel Xeon), summing to 5.4 h.", "BoltzTraP2, band interpolation and Boltzmann transport, 4 runs (20 atoms): from 19 s (24 bands, 95 irreducible k-points) to 60 s (25 bands, 1,909 irreducible k-points) on 4 vCPUs (AMD EPYC), summing to 2.6 min.", "BoltzTraP2, band interpolation and Boltzmann transport, 2 runs (20 atoms, 25 bands): 2.0 min (5,478 irreducible k-points) and 15 min (15,322 irreducible k-points) on 32 vCPUs (Intel Xeon).", "Together these used 95 vCPU-hours."]}}